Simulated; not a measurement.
{"formula": "LiScGe", "space_group": "P-62m", "property": "relaxed structure and formation energy", "method": {"name": "r²SCAN", "program": "dft", "known_error": "On alloys and other crystals with few anions or none in our tests, it missed measured formation enthalpies by 0.05 eV per atom and volumes by 1.5% on average. Its competing phases and elements may have used any of our builds. Put on one zero, their energies agreed within 0.13 meV per atom in nine of ten, but about one magnetic run in fifty ended in another state."}, "notes": ["A learned potential took the relaxation's first steps, and DFT finished it. No distortion of lower symmetry was looked for, except any that an order of spins or orbitals brings, so the crystal may be unstable against one.", "The hull is built from a list of measured and predicted phases of these elements, in the same method. Most of those were relaxed by a learned potential and then loosely by DFT, which in a few left the potential's cell as it was.", "In our tests the cohesive energies of 22 transition metals missed by 0.4 eV per atom on average, and a compound carries its elements' errors in proportion.", "The states at the Fermi level are averaged over about 0.1 eV.", "A label such as Ge1 counts that element's sites, in the structure's order.", "Our list of phases has no other structure of this formula, so none was compared."], "values": {"formation_energy_eV_per_atom": -0.742, "energy_above_hull_meV_per_atom": 0, "cohesive_energy_eV_per_atom": 3.9, "band_gap_eV": 0.0, "states_at_fermi_level_per_eV_per_atom": 0.08, "unenhanced_sommerfeld_coefficient_mJ_per_K2_per_mol_of_atoms": 0.19, "density_g_per_cm3": 3.95, "volume_Å3_per_atom": 17.43, "magnetic_order": "none", "dimensions_of_bonding": 3, "is_polar": false, "nearest_neighbours_Å": {"Li–Ge": 2.56, "Sc–Ge": 2.84}, "neighbours": {"Li": "4 Ge (2 at 2.56 and 2 at 2.62 Å), 2 Li at 2.71 Å and 6 Sc (2 at 3.02 and 4 at 3.22 Å)", "Sc": "5 Ge (4 at 2.84 and 1 at 2.88 Å), 6 Li (2 at 3.02 and 4 at 3.22 Å) and 4 Sc at 3.43 Å", "Ge1": "6 Li at 2.56 Å and 3 Sc at 2.88 Å", "Ge2": "3 Li at 2.62 Å and 6 Sc at 2.84 Å"}, "shortest_distances_of_other_pairs_Å": {"Ge–Ge": 3.86}, "lowest_mixture_of_other_formulas": [{"formula": "Li15Ge4", "space_group": "I-43d", "share_of_atoms": 0.38, "formation_energy_eV_per_atom": -0.357, "structure_is_from": "the Materials Project"}, {"formula": "Sc5Ge3", "space_group": "P6_3/mcm", "share_of_atoms": 0.32, "formation_energy_eV_per_atom": -0.919, "structure_is_from": "the Materials Project"}, {"formula": "LiSc4Ge4", "space_group": "Pnma", "share_of_atoms": 0.3, "formation_energy_eV_per_atom": -0.856, "structure_is_by_analogy": true}], "energy_above_that_mixture_meV_per_atom": -55}, "structure": {"cell": {"a": 6.679, "c": 4.061}, "sites": [["Li", "3f", 0.2341, 0, 0], ["Sc", "3g", 0.5693, 0, 0.5], ["Ge", "1b", 0, 0, 0.5], ["Ge", "2c", "1/3", "2/3", 0]], "relaxed_in": "r²SCAN", "before_relaxation": {"source": "a calculated one from the Open Quantum Materials Database", "space_group": "P-62m", "cell": {"a": 6.666, "c": 4.098}, "sites": [["Li", "3f", 0.2336, 0, 0], ["Sc", "3g", 0.566, 0, 0.5], ["Ge", "1b", 0, 0, 0.5], ["Ge", "2c", "1/3", "2/3", 0]]}}, "notes_on_the_results": {"notes": ["The formation energy is relative to bcc Li, hcp Sc (ferromagnetic in r²SCAN, unlike the real metal; the moments lower that metal by about 40 meV per Sc atom) and diamond Ge.", "The relaxed crystal is itself among the listed phases, one built by analogy with a form of LiLuGe.", "No lower state came from starting with parallel spins.", "It has no gap, as the valence and conduction bands overlap, by at least 0.39 eV."]}, "run_times": {"relaxation_and_ground_state": ["The learned potential PET-MAD, first guess at the structure, which DFT may not use (9 atoms): 13 s on 4 vCPUs (Intel Xeon).", "r²SCAN single point, 5 runs (9 atoms): from 11 s (96 k-points, spin-polarised) to 39 s (243 k-points, spin-polarised, light settings) on 4 vCPUs (Intel Xeon), summing to 97 s.", "r²SCAN relaxation (9 atoms, 324 k-points, 6 steps): 22 s on 4 vCPUs (Intel Xeon).", "r²SCAN single point with band energies, 3 runs (9 atoms, 360 k-points): from 14 s (bands at 28 k-points) to 34 s (bands at 30 k-points) on 4 vCPUs (Intel Xeon), summing to 75 s.", "r²SCAN single point with band energies (9 atoms, 360 k-points, bands at 372 k-points): 21 s on 16 vCPUs (Intel Xeon).", "Together these used 19 vCPU-minutes."]}}